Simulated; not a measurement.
{"formula": "NdGaO3", "space_group": "Pnma", "property": "the elastic constants, and the bulk, shear and Young's moduli, in a hybrid", "method": {"name": "small strains in a hybrid, starting from the crystal as relaxed in r²SCANh", "program": "dft", "run_in": "r²SCANh", "as_run": ["The DFT code strained the relaxed crystal in r²SCANh. Its stresses are corrected for a coarse k-mesh by runs of r²SCAN."], "in_general": "The crystal is strained slightly along each independent direction, in the hybrid that relaxed it and its own magnetic order. Each cell's atoms are relaxed on a coarse k-mesh, and r²SCAN's change of stress on a fine one corrects for that, except in a magnetic or correlated insulator, or where a strain nearly closes r²SCAN's gap. The moduli are Hill's means at 0 K. The DFT code relaxes the crystal and each strained cell's atoms, and gives the stresses. Our own scripts combine them and fit the constants.", "caveats": ["Our PAW files hold the 4f electrons of Nd in the core, as those of a trivalent ion, so its 4f moments and levels are left out unless a method treats that shell by name."]}, "notes": ["The DFT code strained the relaxed crystal in r²SCANh. Its stresses are corrected for a coarse k-mesh by runs of r²SCAN."], "values": {"bulk_modulus_in_GPa": 193, "shear_modulus_in_GPa": 93, "Young's_modulus_in_GPa": 241}, "structure": {"cell": {"a": 5.5, "b": 7.699, "c": 5.421}, "sites": [["Nd", "4c", 0.0438, 0.25, 0.4895], ["Ga", "4a", 0, 0, 0], ["O", "4c", 0.4827, 0.25, 0.5792], ["O", "8d", 0.2121, 0.5425, 0.7129]], "relaxed_in": "r²SCANh", "starting_structure": "a measured one from the Crystallography Open Database"}, "notes_on_the_results": {"notes": ["Elastic constants in GPa (atoms relaxed under strains of about 1%, x along a and y in the plane of a and b): C₁₁ = 260, C₁₂ = 130, C₁₃ = 138, C₂₂ = 309, C₂₃ = 155, C₃₃ = 338, C₄₄ = 111, C₅₅ = 81.8, C₆₆ = 122.", "A polycrystal, by Hill's mean: bulk modulus 193 GPa, shear modulus 93.4 GPa, Young's modulus 241 GPa, Poisson's ratio 0.29.", "Held at r²SCANh's lattice and not its own, and with its atoms relaxed, r²SCAN gives a bulk modulus of 194 GPa and a shear modulus of 91.7 GPa."]}, "run_times": {"this_calculation": ["r²SCAN relaxation in a fixed cell for the elastic constants, 7 runs (20 atoms, 90 k-points): from 11 s (3 steps) to 19 s (4 steps) on 16 vCPUs (AMD EPYC), summing to 1.7 min.", "r²SCANh relaxation in a fixed cell for the elastic constants, 6 runs (20 atoms, 18 k-points): from 54 s (1 step) to 3.6 min (3 steps) on 16 vCPUs, summing to 11 min.", "r²SCAN single point for the elastic constants, 12 runs (20 atoms): from 8 s (18 k-points) to 30 s (90 k-points) on 4 vCPUs, summing to 3.6 min.", "Together these used 3.7 vCPU-hours."]}}